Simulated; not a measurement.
{"formula": "LiAcNI", "space_group": "R3m", "property": "electric field gradients and quadrupole couplings", "method": {"name": "r²SCAN+rVV10", "program": "dft", "known_error": "In our tests on 74 crystals, 83 quadrupole couplings of various elements lay typically 10% from the measured ones, and within 25% four times in five, though small ones can be far off."}, "notes": ["The gradients are for atoms at rest. Vzz is the tensor's principal value of largest size. A coupling is the size of eQVzz/h, for the isotope's tabulated quadrupole moment Q (Stone, IAEA, INDC(NDS)-0833, 2021).", "Spin–orbit coupling is left out, which can move the gradients at and beside I. In our tests it moved some heavy elements' by next to nothing, and Bi's in Bi₂Se₃ by over half.", "We haven't compared a gradient at Ac with measurement, so the known error doesn't cover it.", "The remaining notes are on the crystal's structure and ground state.", "The gap in r²SCAN+rVV10 is typically 20 to 30% too narrow, by our tests.", "With spin–orbit coupling a gap in r²SCAN+rVV10 is usually too narrow, so it needn't be nearer the real one than the gap without."], "structure": {"cell": {"a": 4.092, "c": 20.83}, "sites": [["Li", "3a", 0, 0, 0], ["Ac", "3a", 0, 0, 0.4575], ["N", "3a", 0, 0, 0.0904], ["I", "3a", 0, 0, 0.2635]], "relaxed_in": "r²SCAN+rVV10", "starting_structure": "a calculated one from the Alexandria database"}, "values": {"sites": {"Li": {"Vzz_1e21_V_per_m2": -0.37, "asymmetry": 0.0, "isotope": "7Li", "quadrupole_coupling_size_MHz": 0.355, "highest_NQR_line_MHz": 0.177}, "Ac": {"Vzz_1e21_V_per_m2": 39.0, "asymmetry": 0.0}, "N": {"Vzz_1e21_V_per_m2": -0.018, "asymmetry": 0.0, "isotope": "14N", "quadrupole_coupling_size_MHz": 0.009, "highest_NQR_line_MHz": 0.0068}, "I": {"Vzz_1e21_V_per_m2": 9.2, "asymmetry": 0.0, "Vzz_axis": "along c", "isotope": "127I", "quadrupole_coupling_size_MHz": 153, "highest_NQR_line_MHz": 45.9}}}, "ground_state": {"method": "r²SCAN+rVV10", "program": "dft", "energy_above_hull_meV_per_atom": 26, "magnetic_order": "none"}, "notes_on_the_results": {"notes": ["By Löwdin's projections, I's p orbital along the axis of Vzz holds 1.75 electrons, and the two across it 1.84 each on average. These counts move charge from anions to cations, so they compare only between sites with like neighbours, and to about 0.03 electron. In our tests an imbalance of under 0.2 electron followed the gradient poorly."]}, "run_times": {"this_property": ["r²SCAN+rVV10 single point with electric field gradients (4 atoms, 400 k-points): 29 s on 4 vCPUs (Intel Xeon).", "r²SCAN+rVV10 single point (4 atoms, 400 k-points): 33 s on 4 vCPUs (Intel Xeon).", "Together these used 4.1 vCPU-minutes."]}}